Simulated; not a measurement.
{"material": "amorphous Al₂O₃", "defect": "Ir in place of Al", "method": "These results are calculated by density functional theory, in the hybrid HSE06 unless a key names another functional. The film is modelled by 6 periodic cells, with no surface, which were chosen from 8 for a low energy and a wide gap. First the learned potential PET-MAD-S 1.6 quenched them from the melt at about 60 K/ps, with springs to keep hot anions from pairing. r²SCAN then aged each by keeping whichever of over 100 local disturbances lowered it, and r²SCAN+rVV10 relaxed it to zero stress. Plain r²SCAN then relaxed its atoms once more. Each site is a random Al atom of a cell. The film only relaxes about the defect, and isn't melted or annealed with it, so an impurity that was there during growth may be bonded otherwise. Our plane-wave PAW DFT code relaxed each charge at fixed volume and spin, first in r²SCAN (500 eV) from distorted starts and from the neighbouring charges' structures, and then in HSE06 (450 eV) from the best of those, at the k-point (¼, ¼, ¼), with Γ too for the band edges. Spin–orbit coupling and zero-point motion are left out. Charged cells have Kumagai and Oba's correction, and vertical levels that of Gake et al., both in our own code, with the film's dielectric constants from perturbation theory in r²SCAN, at Γ in one to three of its cells.", "known_error": "In our tests, mostly on vacancies, H and main-group guests in oxides and nitrides, a site's thermodynamic level in HSE06 moved by 0.05 eV in VASP at the same structures (root mean square), by 0.2 in a cell four times as large, and by 0.2 with 60% more starts, which moved a mean of six sites by 0.1. Most hardly moved, and a few by 1 eV or more. Those starts moved HSE06's vertical levels by 0.4 eV, and formation energies in both HSE06 and r²SCAN by 0.2, apart from two sites in Si₃N₄. Where we compared them, HSE06's gaps of such cells lay from about 1.5 eV under measured ones (SiO₂ and AlN) to about 1 over (Nb₂O₅), so whether a level near an edge is in a real film's gap isn't settled.", "check_against_measurements": "In HSE06, eleven vertical levels in amorphous oxides were 0.9 eV from measured absorption, photoemission and detrapping energies (root mean square), which misses our bar of 0.6, though an absorption also has the attraction that these leave out. The error in a change was 1.2 eV, against 2.1 for predicting none. HSE06's thermodynamic levels in two silicate glasses failed against redox potentials in melts: under 80% of pairs were in order, and changes were worse than predicting none. A melt compensates each charge and these cells don't, and the errors follow the defect's charge, by about 1 eV for each unit.", "definitions": "A level is the Fermi level at which two relaxed charges are equal in energy, whatever barrier lies between them. A vertical level keeps the atoms of its first charge, and has no attraction between electron and hole. Each method's edges are its own highest filled and lowest empty levels of the same cell with nothing added. They can be tail states, and they and the film's own traps can lie on the miscoordinated atoms that a fast quench leaves. U is the level at which a charge gains an electron less that at which it loses one. It is given only at sites where every carrier is on or beside the defect, and the spin on the Ir changes in both steps with no bond between anions made or broken, so its mean needn't be the difference of the mean levels. A carrier counts as spread if under about half of it lies in a sphere of 15 atoms' volume. So small a cell can't hold a shallow, hydrogen-like state. A state with no unpaired electron is spin-restricted. Each method has its own state of each charge, which is the lowest that it found, except that one with a spread carrier has to be 0.7 eV lower to count, and one with a carrier trapped elsewhere 0.5 eV. Charges that weren't tried can be lower, as the film itself can trap further carriers. A bond is any contact within 0.45 Å of the covalent radii's sum that no third atom bridges at over 80°. Formation energies have the Fermi level at the method's own valence edge, and exchange atoms with fcc Ir and fcc Al. They leave out what the glass itself gained, where undoing the defect shows a gain. If the Ir held all the change, its formal valence would be the charge plus 3. An atom's spin or share is that in its Voronoi cell.", "charges_tried": ["+2", "+1", "0", "−1", "−2"], "site": "1 of 6", "place_angstrom": [0.48, 2.52, 6.94], "bonds_of_the_Al_that_was_there_in_r2scan": "O at 1.74, O at 1.76, O at 1.78, O at 1.83 Å", "the_host_cells_atoms_by_number_of_bonds_in_r2scan": {"Al": {"4": 16, "5": 25, "6": 3}, "O": {"3": 57, "4": 9}}, "structure_before_relaxing_made_from_the_r2scan_host": {"lattice_angstrom": [[10.449, 0.259, -0.019], [0.262, 10.756, 0.165], [-0.018, 0.166, 10.526]], "positions_angstrom": {"Al1": [6.58, 10.98, 6.12], "Al2": [1.52, 3.31, 2.31], "Al3": [10.37, 10.93, 10.51], "Al4": [8.77, 9.14, 6.63], "Al5": [0.96, 8.06, 4.69], "Al6": [7.98, 6.15, 5.68], "Al7": [7.41, 5.79, 0.95], "Al8": [1.61, 1.05, 4.25], "Al9": [8.69, 9.91, 3.99], "Al10": [6.87, 8.11, 9.58], "Al11": [3.22, 6.97, 6.41], "Al12": [0.59, 3.12, 9.96], "Al13": [7.49, 10.69, 8.89], "Al14": [1.97, 8.17, 0.34], "Al15": [7.81, 3.78, 6.49], "Al16": [9.69, 1.61, 2.25], "Al17": [3.84, 7.44, 8.91], "Al18": [6.01, 8.2, 6.85], "Al19": [8.77, 5.45, 8.91], "Al20": [4.64, 2.1, 4.0], "Al21": [2.36, 0.94, 8.54], "Al22": [9.95, 7.95, 9.27], "Al23": [9.3, 7.01, 3.03], "Al24": [0.28, 5.63, 0.72], "Al25": [6.92, 1.86, 1.5], "Al26": [3.53, 3.02, 10.41], "Al27": [8.29, 2.46, 8.82], "Al28": [2.07, 0.73, 1.0], "Al29": [1.43, 8.69, 7.69], "Al30": [2.34, 6.33, 3.1], "Al31": [4.79, 7.46, 1.51], "Al32": [3.37, 9.71, 3.6], "Al33": [5.03, 2.28, 7.23], "Al34": [3.55, 10.23, 6.75], "Al35": [7.92, 4.07, 3.42], "Al36": [2.69, 4.0, 5.0], "Al37": [4.94, 5.2, 5.42], "Al38": [5.03, 4.35, 2.28], "Al39": [3.0, 4.25, 7.91], "Al40": [9.11, 1.53, 5.36], "Al41": [6.05, 3.78, 9.64], "Al42": [5.94, 10.16, 3.1], "Al43": [8.3, 9.64, 1.15], "O44": [1.94, 4.58, 3.37], "O45": [7.37, 9.26, 7.85], "O46": [2.87, 2.28, 4.47], "O47": [5.61, 1.81, 5.51], "O48": [8.24, 3.07, 4.85], "O49": [7.26, 5.09, 9.97], "O50": [0.45, 1.38, 5.6], "O51": [5.01, 6.96, 5.99], "O52": [10.07, 8.86, 7.75], "O53": [2.48, 8.13, 3.67], "O54": [6.75, 4.95, 2.36], "O55": [8.8, 0.74, 9.12], "O56": [8.7, 5.3, 7.07], "O57": [3.09, 5.77, 5.11], "O58": [8.58, 5.74, 4.06], "O59": [0.42, 1.44, 0.49], "O60": [3.13, 1.2, 10.1], "O61": [4.38, 0.35, 3.52], "O62": [6.9, 3.4, 7.97], "O63": [2.2, 10.81, 2.81], "O64": [1.96, 10.34, 7.85], "O65": [0.55, 2.14, 3.14], "O66": [9.4, 3.76, 9.33], "O67": [7.03, 10.84, 1.94], "O68": [7.63, 7.79, 6.01], "O69": [8.44, 10.92, 6.26], "O70": [6.68, 4.94, 5.61], "O71": [0.93, 1.95, 8.52], "O72": [2.21, 3.86, 9.5], "O73": [0.57, 3.97, 1.0], "O74": [9.1, 6.2, 1.45], "O75": [1.55, 7.63, 6.25], "O76": [3.39, 8.48, 7.52], "O77": [3.28, 6.01, 8.01], "O78": [5.64, 2.51, 2.51], "O79": [9.16, 0.23, 1.28], "O80": [1.66, 3.81, 6.61], "O81": [7.11, 9.7, 10.31], "O82": [8.29, 7.22, 9.16], "O83": [4.59, 4.06, 4.02], "O84": [6.38, 7.2, 0.72], "O85": [4.09, 6.06, 2.31], "O86": [1.51, 6.75, 1.33], "O87": [4.86, 3.98, 0.5], "O88": [5.26, 9.76, 6.36], "O89": [4.51, 3.19, 8.81], "O90": [9.11, 2.58, 7.05], "O91": [0.46, 6.75, 3.66], "O92": [5.56, 7.6, 8.55], "O93": [9.7, 9.16, 10.57], "O94": [8.35, 2.8, 2.16], "O95": [4.81, 8.87, 2.59], "O96": [3.57, 1.15, 7.28], "O97": [8.56, 8.64, 2.68], "O98": [4.19, 3.9, 6.51], "O99": [6.98, 2.36, 10.28], "O100": [3.71, 7.99, 10.61], "O101": [1.62, 10.07, 10.91], "O102": [6.21, 0.95, 7.76], "O103": [2.65, 10.26, 5.2], "O104": [9.19, 0.72, 3.74], "O105": [2.79, 2.45, 1.48], "O106": [7.01, 10.05, 4.48], "O107": [9.82, 9.03, 5.05], "O108": [10.35, 6.18, 9.54], "O109": [1.44, 7.9, 9.27], "Ir110": [0.48, 2.52, 6.94]}}, "gap_in_hse06_ev": 5.67, "gap_in_r2scan_ev": 4.57, "levels": [{"charges": "+2/+1", "above_valence_edge_in_hse06_ev": 0.92, "below_conduction_edge_in_hse06_ev": 4.75, "above_valence_edge_in_r2scan_ev": 0.33}, {"charges": "+1/0", "above_valence_edge_in_hse06_ev": 2.18, "below_conduction_edge_in_hse06_ev": 3.5, "above_valence_edge_in_r2scan_ev": 1.57}, {"charges": "0/−1", "above_valence_edge_in_hse06_ev": 3.62, "below_conduction_edge_in_hse06_ev": 2.05, "above_valence_edge_in_r2scan_ev": 2.67}, {"charges": "−1/−2", "above_valence_edge_in_hse06_ev": 3.89, "below_conduction_edge_in_hse06_ev": 1.78, "above_valence_edge_in_r2scan_ev": 3.06}], "vertical_levels": [{"from_charge": "+2", "to_charge": "+1", "above_valence_edge_in_hse06_ev": 2.77, "below_conduction_edge_in_hse06_ev": 2.9}, {"from_charge": "+1", "to_charge": "+2", "above_valence_edge_in_hse06_ev": -0.47, "below_conduction_edge_in_hse06_ev": 6.14, "notes_on_hse06": ["Here it lies within the valence band."]}, {"from_charge": "+1", "to_charge": "0", "above_valence_edge_in_hse06_ev": 3.45, "below_conduction_edge_in_hse06_ev": 2.22}, {"from_charge": "0", "to_charge": "+1", "above_valence_edge_in_hse06_ev": 1.03, "below_conduction_edge_in_hse06_ev": 4.64}, {"from_charge": "0", "to_charge": "−1", "above_valence_edge_in_hse06_ev": 5.21, "below_conduction_edge_in_hse06_ev": 0.46}, {"from_charge": "−1", "to_charge": "0", "above_valence_edge_in_hse06_ev": 1.83, "below_conduction_edge_in_hse06_ev": 3.85}, {"from_charge": "−1", "to_charge": "−2", "above_valence_edge_in_hse06_ev": 5.83, "below_conduction_edge_in_hse06_ev": -0.16, "notes_on_hse06": ["Here it lies within the conduction band."]}, {"from_charge": "−2", "to_charge": "−1", "above_valence_edge_in_hse06_ev": 2.58, "below_conduction_edge_in_hse06_ev": 3.09}], "u_by_charge_in_hse06_ev": {"+1": 1.26, "0": 1.44, "−1": 0.27}, "states_in_hse06": [{"charge": "+2", "unpaired_electrons": 0, "carriers": "on or beside the defect", "lowest_of_the_charges_tried_at_fermi_levels": "below 0.92 eV", "formation_energy_in_r2scan_ev": 6.99, "correction_included_in_hse06_ev": 1.38, "bonds_of_the_added_Ir": "O at 1.72, O at 1.83, O at 1.84, O at 1.94 Å", "other_minima": [{"uncorrected_energy_over_this_in_hse06_ev": 0.0, "unpaired_electrons": 2}, {"uncorrected_energy_over_this_in_hse06_ev": 1.06, "unpaired_electrons": 4}], "unpaired_electrons_tried_in_either_method": [0, 2, 4], "starts": {"HSE06": 3, "r²SCAN": 20}, "largest_force_ev_per_angstrom": 0.034, "relaxed_positions_of_atoms_that_moved_over_0.15_angstrom": {"Al8": [1.68, 0.99, 4.11], "Al36": [2.81, 4.06, 4.75], "Al39": [3.41, 4.36, 8.16], "Al40": [8.95, 1.48, 5.33], "O44": [2.0, 4.6, 3.23], "O50": [0.32, 1.28, 5.46], "O59": [0.54, 1.43, 0.23], "O71": [1.02, 2.1, 8.35], "O80": [1.31, 4.1, 6.1], "Ir110": [0.57, 2.65, 6.67]}}, {"charge": "+1", "unpaired_electrons": 1, "carriers": "on or beside the defect", "lowest_of_the_charges_tried_at_fermi_levels": "above 0.92 eV and below 2.18 eV", "formation_energy_in_r2scan_ev": 7.32, "correction_included_in_hse06_ev": 0.46, "bonds_of_the_added_Ir": "O at 1.87, O at 1.87, O at 1.88, O at 2.00 Å", "atoms_with_most_spin": [{"atom": "Ir110", "spin": 0.61}, {"atom": "O80", "spin": 0.18, "from_the_added_atom_angstrom": 1.9, "bonds": "Ir at 1.87, Al at 1.94, Al at 1.96 Å"}], "other_minima": [{"uncorrected_energy_over_this_in_hse06_ev": 0.6, "unpaired_electrons": 3}], "unpaired_electrons_tried_in_either_method": [1, 3, 5], "starts": {"HSE06": 3, "r²SCAN": 14}, "largest_force_ev_per_angstrom": 0.025, "relaxed_positions_of_atoms_that_moved_over_0.15_angstrom": {"Al36": [2.82, 4.04, 4.87], "Al39": [3.16, 4.28, 7.95], "O80": [1.85, 3.91, 6.57], "O90": [8.95, 2.4, 7.07], "Ir110": [0.4, 2.76, 6.88]}}, {"charge": "0", "unpaired_electrons": 0, "carriers": "on or beside the defect", "lowest_of_the_charges_tried_at_fermi_levels": "above 2.18 eV and below 3.62 eV", "formation_energy_in_r2scan_ev": 8.89, "bonds_of_the_added_Ir": "O at 1.93, O at 1.96, O at 1.97, O at 2.06 Å", "other_minima": [{"uncorrected_energy_over_this_in_hse06_ev": 0.2, "unpaired_electrons": 2}], "unpaired_electrons_tried_in_either_method": [0, 2, 4], "starts": {"HSE06": 2, "r²SCAN": 15}, "largest_force_ev_per_angstrom": 0.04, "relaxed_positions_of_atoms_that_moved_over_0.15_angstrom": {"Al21": [2.3, 1.06, 8.4], "O59": [0.45, 1.43, 0.34], "O71": [0.88, 2.09, 8.37], "O80": [1.91, 3.97, 6.53], "O90": [8.85, 2.36, 7.07], "O98": [4.36, 3.95, 6.54], "Ir110": [0.25, 2.94, 6.75]}}, {"charge": "−1", "unpaired_electrons": 1, "carriers": "on or beside the defect", "lowest_of_the_charges_tried_at_fermi_levels": "above 3.62 eV and below 3.89 eV", "formation_energy_in_r2scan_ev": 11.55, "correction_included_in_hse06_ev": 0.0, "bonds_of_the_added_Ir": "O at 1.90, O at 1.97, O at 2.03, Al at 3.05 Å", "atoms_with_most_spin": [{"atom": "Ir110", "spin": 0.81}, {"atom": "O80", "spin": 0.1, "from_the_added_atom_angstrom": 1.9, "bonds": "Al at 1.87, Al at 1.87, Ir at 1.90 Å"}], "other_minima": [{"uncorrected_energy_over_this_in_hse06_ev": 0.09, "unpaired_electrons": 1}, {"uncorrected_energy_over_this_in_hse06_ev": 0.54, "unpaired_electrons": 3}], "unpaired_electrons_tried_in_either_method": [1, 3], "starts": {"HSE06": 3, "r²SCAN": 17}, "largest_force_ev_per_angstrom": 0.039, "relaxed_positions_of_atoms_that_moved_over_0.15_angstrom": {"Al3": [10.41, 11.0, 10.29], "Al12": [0.53, 3.0, 10.05], "Al21": [2.18, 1.04, 8.56], "Al36": [2.74, 4.04, 4.81], "Al43": [8.4, 9.75, 1.1], "O50": [0.4, 1.19, 5.7], "O55": [8.63, 0.69, 9.07], "O59": [0.61, 1.75, 1.01], "O65": [0.54, 2.26, 3.38], "O71": [0.56, 1.33, 9.22], "O72": [2.15, 3.52, 9.31], "O73": [0.72, 4.09, 0.89], "O79": [9.22, 0.41, 1.1], "O80": [1.9, 3.98, 6.48], "O90": [8.98, 2.42, 7.05], "O98": [4.38, 3.92, 6.57], "O105": [2.94, 2.48, 1.55], "Ir110": [0.44, 2.81, 6.81]}}, {"charge": "−2", "unpaired_electrons": 0, "carriers": "on or beside the defect", "lowest_of_the_charges_tried_at_fermi_levels": "above 3.89 eV", "formation_energy_in_r2scan_ev": 14.61, "correction_included_in_hse06_ev": 0.28, "bonds_of_the_added_Ir": "O at 1.90, O at 2.01, O at 2.11, Al at 2.46 Å", "other_minima": [{"uncorrected_energy_over_this_in_hse06_ev": 0.72, "unpaired_electrons": 2}], "unpaired_electrons_tried_in_either_method": [0, 2, 4], "starts": {"HSE06": 2, "r²SCAN": 14}, "largest_force_ev_per_angstrom": 0.025, "relaxed_positions_of_atoms_that_moved_over_0.15_angstrom": {"Al1": [6.54, 10.91, 6.31], "Al3": [10.41, 10.91, 10.36], "Al10": [6.95, 8.35, 9.4], "Al12": [0.59, 3.12, 10.18], "Al13": [7.3, 11.39, 9.37], "Al15": [7.65, 3.69, 6.43], "Al21": [2.23, 1.06, 8.53], "Al27": [9.61, 2.16, 8.35], "Al40": [9.01, 1.5, 5.21], "Al41": [6.1, 3.66, 9.54], "O48": [8.07, 3.03, 4.73], "O49": [7.33, 4.94, 9.96], "O50": [0.3, 1.06, 5.63], "O59": [0.57, 1.7, 0.98], "O62": [6.58, 3.42, 7.79], "O65": [0.47, 2.23, 3.36], "O66": [9.53, 3.68, 9.29], "O69": [8.37, 10.84, 6.1], "O71": [0.6, 1.32, 9.23], "O72": [2.13, 3.59, 9.4], "O73": [0.67, 4.11, 1.04], "O79": [9.16, 0.37, 1.08], "O80": [1.84, 4.12, 6.54], "O81": [7.15, 9.86, 10.31], "O90": [8.9, 2.43, 6.81], "O99": [6.64, 2.06, 10.31], "O102": [6.07, 0.91, 7.81], "O104": [9.08, 0.67, 3.61], "O106": [6.91, 9.81, 4.49], "Ir110": [0.41, 2.87, 6.49]}}]}